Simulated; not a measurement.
{"series": "Loss of Br from ScBrₙ as a radical, in the gas", "what_changes": "the number of ligands, n", "about": "These values are gathered from the members' own records, and the series may have further members that aren't given here. A pair of members is compared in the methods that have both. The methods disagree on it if two put it in opposite orders, each by more than any stated margin, and it's otherwise too close to tell if one is within that margin. Signs are counted likewise. A percentage is null where the mean size is within the margin. Agreement between methods doesn't show that they're right.", "quantities": [{"quantity": "the reaction's enthalpy at 298 K, in kJ/mol", "methods_and_checks": ["Single points, in Gaussian bases, on PBE0-D3(BJ) structures, with shared vibrational and spin–orbit terms. CCSD(T) is in a triple-zeta basis, with MP2's correction to quadruple zeta. A member may never have been made. The check that follows covers only the members that are marked as within it. On 30 measured transition metals' bond enthalpies (nearly all to F, Cl or methyl, and none of them to Zr or Hf), ωB97M-V is off by a mean of 18 kJ/mol (4.8%), and passes the marks that were set beforehand."], "members": [{"member": "ScBr3", "note": "ωB97M-V's reaction energy is 49 kJ/mol below CCSD(T)'s 474 (both electronic), so the main value is unsure. The DFT code warned of ScBr2 in CCSD(T) (reference not lowest), so that method's value is less sure.", "ωB97M-V": 407.7, "PBE0-D3(BJ)": 422.6, "r²SCAN-D4": 435.8, "ωB97M(2)": 426.7, "CCSD(T)": 456.8}, {"member": "ScBr", "note": "In ωB97M-V, ScBr is a mixture of spins (⟨S²⟩ is 0.44, against 0.00 for a pure singlet), and its energy isn't corrected for that. The methods disagree on the spin of ScBr: the triplet is lower in PBE0-D3(BJ) and r²SCAN-D4 and ωB97M(2). Every value is for the singlet. The DFT code warned of Sc in CCSD(T) (reference not lowest), so that method's value is less sure.", "ωB97M-V": 362.7, "PBE0-D3(BJ)": 385.1, "r²SCAN-D4": 415.2, "ωB97M(2)": 361.5, "CCSD(T)": 371.8}], "agreement": {"margin": 4.0, "all methods": {"on_each_member's_sign": {"agree": 2, "disagree": 0}, "on_each_pair's_order": {"agree": 1, "disagree": 0}}, "PBE0-D3(BJ) against ωB97M-V": {"on_each_member's_sign": {"agree": 2, "disagree": 0}, "on_each_pair's_order": {"agree": 1, "disagree": 0}, "mean_difference": 18.7, "mean_absolute_difference_as_percent_of_the_mean_size": 4.8, "mean_absolute_difference_in_changes_between_members_as_percent_of_their_mean_size": 16.7}, "r²SCAN-D4 against ωB97M-V": {"on_each_member's_sign": {"agree": 2, "disagree": 0}, "on_each_pair's_order": {"agree": 1, "disagree": 0}, "mean_difference": 40.3, "mean_absolute_difference_as_percent_of_the_mean_size": 10.5, "mean_absolute_difference_in_changes_between_members_as_percent_of_their_mean_size": 54.2}, "ωB97M(2) against ωB97M-V": {"on_each_member's_sign": {"agree": 2, "disagree": 0}, "on_each_pair's_order": {"agree": 1, "disagree": 0}, "mean_difference": 8.9, "mean_absolute_difference_as_percent_of_the_mean_size": 2.6, "mean_absolute_difference_in_changes_between_members_as_percent_of_their_mean_size": 44.9}, "CCSD(T) against ωB97M-V": {"on_each_member's_sign": {"agree": 2, "disagree": 0}, "on_each_pair's_order": {"agree": 1, "disagree": 0}, "mean_difference": 29.1, "mean_absolute_difference_as_percent_of_the_mean_size": 7.6, "mean_absolute_difference_in_changes_between_members_as_percent_of_their_mean_size": 88.9}}}, {"quantity": "the length of the bond that breaks, in Å", "methods_and_checks": ["Relaxed in PBE0-D3(BJ), in the DFT code. On 33 measured gas-phase bond lengths, PBE0-D3(BJ) is off by a mean of 0.009 Å (0.5%), and passes the marks that were set beforehand."], "members": [{"member": "ScBr3", "PBE0-D3(BJ)": 2.417}, {"member": "ScBr", "PBE0-D3(BJ)": 2.406}]}]}